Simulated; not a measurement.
{"formula": "ScPd2Au2", "space_group": "C2/m", "property": "plasma frequency and Fermi velocity", "method": {"name": "r²SCAN", "program": "The DFT code and BoltzTraP2 26.3.1", "known_error": "In our tests on 28 metals, its plasma frequencies missed the measured ones by 13% in the median and were mostly too high, most of all in the magnets Fe and FeSn, at 1.7 and 2.6 times the measured."}, "notes": ["BoltzTraP2 interpolated the bands from 908 irreducible k-points. The sums over the Fermi surface are at 300 K, without spin–orbit coupling. The plasma frequency is Drude's, unscreened. All electrons are taken to have one mean free path λ, which isn't calculated. Correlations that make electrons heavier are left out."], "structure": {"cell": {"a": 9.151, "b": 4.012, "c": 9.123, "beta": 90.39}, "sites": [["Sc", "4i", 0.2433, 0, 0.2446], ["Pd", "4i", 0.3518, 0, 0.9482], ["Pd", "4i", 0.4516, 0, 0.6512], ["Au", "4i", 0.0544, 0, 0.8527], ["Au", "4i", 0.1492, 0, 0.5492]], "relaxed_in": "r²SCAN", "starting_structure": "a calculated one from the Alexandria database"}, "values": {"plasma_frequency_eV": 3.79, "rms_fermi_velocity_1e5_m_per_s": 4.57, "resistivity_times_mean_free_path_1e-16_ohm_m2": 16.6, "lowest_plasma_frequency_eV": 2.95, "highest_plasma_frequency_eV": 4.23, "resistivity_times_mean_free_path_along_best_axis_1e-16_ohm_m2": 13.6, "resistivity_times_mean_free_path_along_worst_axis_1e-16_ohm_m2": 25.6}, "ground_state": {"method": "r²SCAN", "program": "dft", "energy_above_hull_meV_per_atom": 49, "magnetic_order": "none"}, "notes_on_the_results": {"notes": ["The plasma frequency is 4.23 eV along a, 4.06 along b and 2.95 along c, with a root mean square of 3.79. On their own k-mesh, these sums have 0.44 states per eV and atom at the Fermi level.", "The resistivity times λ is 13.6 × 10⁻¹⁶ Ω m² along b, 14.6 along a and 25.6 normal to the ab plane, with a harmonic mean of 16.6."]}, "run_times": {"this_property": ["r²SCAN single point with band energies, 5 runs (10 atoms, 300 k-points): from 11 s (bands at 124 k-points) to 20 s (bands at 320 k-points) on 16 vCPUs (AMD EPYC), summing to 84 s.", "BoltzTraP2, band interpolation and Boltzmann transport, 3 runs (10 atoms, 6 bands): from 5 s (124 irreducible k-points) to 6 s (908 irreducible k-points) on 4 vCPUs (Intel Xeon), summing to 16 s.", "Together these used 23 vCPU-minutes."]}}